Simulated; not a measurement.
{"formula": "LiGd2FeO6", "space_group": "R-3", "property": "effective masses", "method": {"name": "r²SCAN+U without spin–orbit coupling or phonons, as the bare bands' conductivity masses, averaged over each edge's carriers at 300 K", "program": "The DFT code and BoltzTraP2 26.3.1"}, "notes": ["A carrier's mass is the harmonic mean over directions.", "The distance to the next band is the least at one k-point, among the states within 0.1 eV of the edge.", "Spin–orbit coupling on its heavy atoms can change the masses markedly.", "The moments are held in their order, which a real crystal may have lost at 300 K. Another order, even of nearly the same energy, can halve or double a heavy mass.", "These masses can depend strongly on the U, and with the same U two codes differed by a quarter in one of our tests. Real carriers in such a crystal may hop as small polarons, which are left out.", "The remaining notes are on the crystal's structure and ground state.", "In our tests on oxides, the gap in r²SCAN with a U missed measured ones by 0.5 eV on average, and was about as often too wide as too narrow.", "r²SCAN+U can choose the wrong magnetic order, or give one to a crystal that really has none."], "caution": "Some of these results are doubtful; see the notes after them.", "structure": {"cell": {"a": 5.399, "c": 12.578}, "sites": [["Li", "3a", 0, 0, 0], ["Gd", "6c", 0, 0, 0.2509], ["Fe", "3b", 0, 0, 0.5], ["O", "18f", 0.0202, 0.4331, 0.2492]], "relaxed_in": "r²SCAN+U (U = 2.5 eV on Fe)", "starting_structure": "a guess, made by putting other elements into another crystal's structure, and relaxing or resizing it with learned potentials"}, "values": {"electron_mass_mₑ": 4.3, "electron_masses_by_direction_mₑ": {"in the ab plane": 5.1, "along c": 3.3}, "electron_density_of_states_mass_mₑ": 7.5, "effective_density_of_conduction_states_at_300_K_per_cm3": 5.1e+20, "distance_to_the_next_conduction_band_of_its_spin_eV": 0.04, "hole_mass_mₑ": 1.5, "hole_masses_by_direction_mₑ": {"in the ab plane": 3.1, "along c": 0.72}, "hole_density_of_states_mass_mₑ": 1.8, "effective_density_of_valence_states_at_300_K_per_cm3": 6e+19, "distance_to_the_next_valence_band_of_its_spin_eV": 0.31}, "ground_state": {"method": "r²SCAN+U", "program": "dft", "energy_above_hull_meV_per_atom": 28, "magnetic_order": "antiferromagnetic"}, "notes_on_the_results": {"notes": ["The magnetic cell is twice as large as the crystal's primitive cell. That folds the bands, so the next band can be the same one, brought from another wavevector.", "The remaining notes are on the crystal's structure and ground state.", "Another structure of this formula, one from our own calculations in space group P2_1/c, lies 27 meV per atom below the crystal."], "on_the_method": {"known_error": "We have no test on magnets or on bands as narrow as its electrons', whose masses depend strongly on the functional and the U, and whose real carriers often hop as small polarons."}}, "run_times": {"this_property": ["r²SCAN+U single point with band energies, 5 runs (20 atoms, 242 k-points, spin-polarised): from 15 s (bands at 46 k-points) to 80 s (bands at 320 k-points) on 16 vCPUs (Intel Xeon), summing to 4.5 min.", "BoltzTraP2, band interpolation and Boltzmann transport (20 atoms, 18 bands, 509 irreducible k-points): 10 s on 4 vCPUs (AMD EPYC).", "Together these used 73 vCPU-minutes."]}}